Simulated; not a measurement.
{"formula": "ZnCr2S4", "space_group": "Fd-3m", "property": "the electronic and static permittivities, Born charges and optical vibrations at Γ", "method": {"name": "the dielectric response, starting from the crystal as relaxed in r²SCAN+rVV10", "program": "our DFT code", "run_in": "r²SCAN+rVV10, with HSE06's ε∞", "as_run": ["Our DFT code calculated the vibrations at Γ and the Born charges in r²SCAN+rVV10, from the forces and the Berry phases with atoms moved, for the relaxed crystal, in its magnetic order. Perturbation theory here doesn't take that functional with spin, so the electronic permittivity is HSE06's, on the same structure. In our tests HSE06's electronic permittivity was 5% below the measured one in MnO, and 7 to 25% below PBEsol+U's in four oxides."], "by_quantity": ["birefringence: HSE06, on the structure from r²SCAN+rVV10, of the electrons alone, at long wavelengths; in size", "electronic permittivity: HSE06, on the structure from r²SCAN+rVV10", "refractive index: HSE06, on the structure from r²SCAN+rVV10, of the electrons alone, at long wavelengths"], "in_general": "Perturbation theory gives the electronic permittivity and, except in most magnets, the Born charges. Where it can't take the ground state's functional, another stands in. Harmonic vibrations give the ions' part. Against measurements, r²SCAN's electronic permittivity was typically 5% off (HSE06's 2%), at worst 31% high or 66% low, and the top frequency 3%. Across 120 crystals, r²SCAN's static permittivity was typically 4% off below 20, and 21% above. Our DFT code gives the electrons' response and force constants. A repeat uses VASP. Our own scripts take slopes where runs give only forces or Berry phases, impose symmetry and sum rules, find the modes, and apply Gonze and Lee's formulas."}, "notes": ["Our DFT code calculated the vibrations at Γ and the Born charges in r²SCAN+rVV10, from the forces and the Berry phases with atoms moved, for the relaxed crystal, in its magnetic order. Perturbation theory here doesn't take that functional with spin, so the electronic permittivity is HSE06's, on the same structure. In our tests HSE06's electronic permittivity was 5% below the measured one in MnO, and 7 to 25% below PBEsol+U's in four oxides."], "values": {"electronic_permittivity": "7.44 (in HSE06, on the structure from r²SCAN+rVV10)", "static_permittivity": 10.1, "refractive_index": "2.728 (in HSE06, on the structure from r²SCAN+rVV10)", "birefringence": "0 (in HSE06, on the structure from r²SCAN+rVV10)", "lowest_optical_vibration_at_Γ_in_cm⁻¹": "130 (in r²SCAN+rVV10)", "highest_vibration_at_Γ_without_the_longitudinal_shift_in_cm⁻¹": "392 (in r²SCAN+rVV10)", "highest_vibration_at_Γ_with_the_longitudinal_shift_in_cm⁻¹": 399}, "structure": {"origin_choice": 2, "cell": {"a": 9.967}, "sites": [["Zn", "8a", 0.125, 0.125, 0.125], ["Cr", "16d", 0.5, 0.5, 0.5], ["S", "32e", 0.2594, 0.2594, 0.2594]], "relaxed_in": "r²SCAN+rVV10", "starting_structure": "a measured one from the Crystallography Open Database"}, "notes_on_the_results": {"notes": ["Electronic permittivity ε∞, with the ions held: 7.44. Well below the gap and above the vibrations, the mean gives a refractive index of 2.728.", "Born charges in e, as means over directions: Zn +2.20, Cr +2.27 (principal values +1.68, +1.68 and +3.46), S −1.69.", "Static permittivity, with the ions free and the cell held: 10.1. Of the 2.66 that the ions add to the mean, 1.59 comes from the vibration at 334 cm⁻¹ (kinetic energy 53% Cr and 47% S), 0.45 from that at 376 cm⁻¹ (62% S and 37% Cr) and 0.43 from that at 130 cm⁻¹ (53% Zn, 24% Cr and 24% S). The polar vibrations' mean frequency, weighted by what each adds and taken over inverse squares, is 240 cm⁻¹.", "Optical vibrations at Γ, without the longitudinal shift, in cm⁻¹: 130* (×3), 133 (×3), 140 (×3), 212 (×2), 248 (×3), 258* (×3), 260 (×2), 295 (×3), 311 (×3), 312, 315 (×2), 334* (×3), 351 (×3), 376* (×3), 386, 392. Those marked * are infrared-active. The lowest one's kinetic energy is 53% Zn, 24% Cr and 24% S, and the highest one's 100% S. With the field that a long polar wave brings, the highest frequency in any direction is 399 cm⁻¹, and that vibration's kinetic energy is 59% S and 37% Cr.", "For comparison, the crystal was relaxed again and calculated wholly in PBEsol, with a U of 2.8 eV on Cr, without dispersion forces. Its volume there is 0.4% smaller. That gives a mean electronic permittivity of 9.45 and a static one of 11.5, with the lowest vibration at 126 cm⁻¹."]}, "run_times": {"this_calculation": ["Our DFT code, r²SCAN+rVV10 finite-difference Γ-point phonons with their ground state (14 atoms, 5×5×5 k-mesh, spin-polarised): 3.4 min on 16 vCPUs (Intel Xeon).", "Our DFT code, r²SCAN+rVV10 single point with Berry-phase polarisation (14 atoms, 6×6×6 k-mesh, spin-polarised): 58 s on 4 vCPUs (AMD EPYC).", "Our DFT code, r²SCAN+rVV10 single point with Berry-phase polarisation, 4 runs (14 atoms, 6×6×6 k-mesh, spin-polarised): 73 s to 3.3 min each on 16 vCPUs, summing to 7.3 min.", "Our DFT code, HSE06 single point (14 atoms, 3×3×3 k-mesh, spin-polarised): 20 s on 16 vCPUs (Intel Xeon).", "Our DFT code, HSE06 DFPT permittivity and Born charges with their ground state (14 atoms, 3×3×3 k-mesh, 6×6×6 k-mesh for the field's response in a reduced basis, 2×2×2 k-mesh for the exact exchange in that response, spin-polarised): 9.6 min on 32 vCPUs (AMD EPYC).", "Our DFT code, PBEsol+U single point, 2 runs (14 atoms, spin-polarised): 6 s (4×4×4 k-mesh) and 10 s (6×6×6 k-mesh) on 4 vCPUs (AMD EPYC).", "Our DFT code, PBEsol+U relaxation (14 atoms, 4×4×4 k-mesh, spin-polarised, 5 steps): 10 s on 4 vCPUs (AMD EPYC).", "Our DFT code, PBEsol+U single point with band energies, 2 runs (14 atoms, 6×6×6 k-mesh, spin-polarised): 9 s (bands at 2 k-points) and 12 s (bands at 20 k-points) on 4 vCPUs (AMD EPYC).", "Our DFT code, PBEsol+U DFPT Γ-point phonons, permittivity and Born charges with their ground state (14 atoms, 5×5×5 k-mesh, 8×8×8 k-mesh for the field's response in a reduced basis, spin-polarised): 2.5 min on 16 vCPUs (AMD EPYC).", "Together these used 8.8 vCPU-hours."]}}